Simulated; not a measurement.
{"formula": "CsAs2Se3", "space_group": "Pnma", "property": "point defect", "of": {"defect": "Cl on Se's site", "site": ["Se", "4c", 0.0945, 0.25, 0.5936]}, "method": {"name": "DD-RSH-CAM supercell at one k-point, with the atoms held where r²SCAN+rVV10 left them after a search in PBEsol, and corrected for its size", "program": "VASP 6.6.1, with our DFT code for the band gap and the permittivities, and pydefect 0.10.1 for the correction", "known_error": "Seventeen donors' levels were 0.19 eV from measured ones on average, but the six deeper than 0.1 eV were 0.4 off and the worst 1.7."}, "notes": ["Charges from +1 to −1 were calculated, in a supercell of 96 atoms whose images lie 14.9 Å apart. There, at one mean-value k-point, away from Γ, VASP relaxed twelve defect structures with PBEsol, and then, with r²SCAN+rVV10, the best at each charge that the defect held. A relaxation stops, often at its first step in the second functional, once it is predicted to gain under 4 meV more in the first or 8 meV in the second, and that gain is counted. One that runs out of steps may have up to 50 meV left. The size correction (after Kumagai and Oba) uses a static permittivity of 10.2 to 16.5 by axis. Of three sites it is on the one that is lowest at a charge of +1, by 0.03 and 0.18 eV in PBEsol. Its other charges were started only there, and on another site its levels may differ. Of the four sites that Se has, only three were calculated.", "Only the nearest neighbours are listed, so longer bonds may be left out.", "The remaining notes are on the crystal's structure and ground state.", "The gap in r²SCAN+rVV10 is typically 20 to 30% too narrow, by our tests."], "caution": "Some of these results are doubtful; see the notes after them.", "values": {"host_band_gap_eV": 2.35, "stable_charges": [1, 0, -1], "transition_levels": [{"charges": "+1/0", "above_valence_band_eV": 1.51, "below_conduction_band_eV": 0.84}, {"charges": "0/-1", "above_valence_band_eV": 1.52, "below_conduction_band_eV": 0.83}]}, "structure": {"cell": {"a": 14.734, "b": 7.474, "c": 13.357}, "sites": [["Cs", "4c", 0.0808, 0.25, 0.0964], ["Cs", "4c", 0.4061, 0.25, 0.0886], ["As", "4c", 0.2896, 0.25, 0.434], ["As", "4c", 0.4852, 0.25, 0.7785], ["As", "8d", 0.2439, 0.5812, 0.2275], ["Se", "4c", 0.0945, 0.25, 0.5936], ["Se", "4c", 0.3918, 0.25, 0.57], ["Se", "8d", 0.1151, 0.5117, 0.3372], ["Se", "8d", 0.1396, 0.0085, 0.8545]], "relaxed_in": "r²SCAN+rVV10", "starting_structure": "a calculated one from the Materials Project"}, "ground_state": {"method": "r²SCAN+rVV10", "program": "our DFT code", "energy_above_hull_meV_per_atom": 0, "magnetic_order": "none"}, "notes_on_the_results": {"notes": ["VASP then ran DD-RSH-CAM on three of the defect's structures and on the perfect cell, with the atoms held. Those are the states that were stable in r²SCAN or might become so, and the hybrid hasn't tested any other charge. The valence-band top is the perfect cell's highest level, moved by r²SCAN's step from its k-point to the true top, and the gap of 2.4 eV is DD-RSH-CAM's by our DFT code. DD-RSH-CAM's share of exact exchange falls from 100% at short range to 14% at long range, which is the inverse of the crystal's electronic permittivity, and is half way between at 0.4 Å.", "As the Fermi level rises through the gap, the defect's charge goes from +1 to 0, then −1. (+1/0) lies 1.51 eV above the valence-band top and 0.84 eV below the conduction-band bottom. (0/−1) lies 1.52 eV above the valence-band top and 0.83 eV below the conduction-band bottom.", "Counting from the valence-band top, the study from r²SCAN+rVV10's energies, in HSE06's gap of 2.1 eV, has (+1/0) at 1.16 eV; (0/−1) at 1.28 eV. That puts (+1/0) 0.91 eV and (0/−1) 0.80 eV below HSE06's conduction-band bottom.", "At a charge of +1, it has 1 As at 2.40 Å, where Se had 1 As at 2.35 Å. At a charge of 0, with one unpaired electron and 65% of the atoms' spin on two As, it has 4 As at 3.02 to 3.36 Å and 3 Cs at 3.51 to 3.64 Å, where Se had 3 As at 2.35 to 3.23 Å and 3 Cs at 3.69 to 3.74 Å, and lies 0.3 Å off the site. At a charge of −1, it has 4 As at 3.17 to 3.21 Å, 3 Cs at 3.53 to 3.67 Å and 2 Se at 3.69 to 3.72 Å, where Se had 3 As at 2.35 to 3.23 Å and 3 Cs at 3.69 to 3.74 Å, and lies 0.4 Å off the site.", "At a charge of −1, DD-RSH-CAM leaves a force of 0.7 eV/Å, net of any in the perfect cell, on an atom, so that state might gain up to some tenths of an eV by relaxing.", "The charge 0 is stable by only 0.01 eV, which is within this method's error, so it may not be stable at all."]}, "run_times": {"this_property": ["Our DFT code, r²SCAN DFPT permittivity and Born charges with their ground state (48 atoms, 12 k-points, further k-points of its own for the field's response): 2.1 min on 16 vCPUs (AMD EPYC).", "Our DFT code, RPA@r²SCAN dielectric matrix at one q-point with its ground state (48 atoms, 2 k-points, 6,136 empty bands, 100 eV screening cutoff): 96 min on 16 vCPUs (Intel Xeon).", "Our DFT code, DD-RSH-CAM single point (48 atoms, 4 k-points): 14 min on 32 vCPUs (Intel Xeon).", "Our DFT code, DD-RSH-CAM's screened stand-in single point with band energies (48 atoms, 4 k-points, bands at 3 k-points): 3.2 h on 32 vCPUs (Intel Xeon).", "Our DFT code, r²SCAN single point, 2 runs (48 atoms): 22 s (12 k-points) and 33 s (45 k-points) on 16 vCPUs (AMD EPYC).", "Our DFT code, r²SCAN single point with band energies, 3 runs (48 atoms): from 36 s (16 k-points, bands at 4 k-points) to 1.9 min (12 k-points, bands at 57 k-points) on 16 vCPUs (AMD EPYC), summing to 4.0 min.", "Our DFT code, HSE06 single point with band energies (48 atoms, 4 k-points, bands at 3 k-points): 1.9 h on 32 vCPUs (AMD EPYC).", "Our DFT code, r²SCAN DFPT Γ-point phonons, permittivity and Born charges with their ground state (48 atoms, 12 k-points, further k-points of its own for the field's response): 8.6 min on 16 vCPUs (AMD EPYC).", "pydefect, finite-size charge corrections, 13 runs: 2 to 3 s each on 4 vCPUs, summing to 29 s.", "Its runs, timed or not, include those on the perfect crystal, and the semilocal search for the defect's structures."]}}